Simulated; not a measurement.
{"film": "organosilicate glass (SiCOH) with one methyl group to three Si", "guest": "Bi", "method": "Plane-wave PAW DFT in our DFT code, at Γ, in fixed periodic cells with one added atom of the guest. Many starts were proposed by a learned potential, and r²SCAN found every structure here, with a cutoff of 330 eV, coarse grids and a held total spin. Energies are single points at those structures, with a free spin and the program's search for lower electronic states, in r²SCAN, r²SCAN+rVV10 and PBEsol at 570 eV, and in HSE06 and DD-PBE0 at 510 eV. (The cutoffs are smooth, and the program's warnings quote their upper ends, 10% higher.) Another method may prefer another site, spin or path than r²SCAN's. DD-PBE0 is PBE0 with 1/ε∞ of exact exchange, here 0.48. A full shell with a wide gap was tested for a magnetic state only in r²SCAN. There is no spin–orbit coupling, and no thermal or zero-point term. A cell's highest filled and lowest empty Kohn–Sham levels are given where they lie at the guest, shifted for its images, which can put them outside the gap.", "cells": "The film is modelled by 5 periodic cells, with no surface, which were chosen from 12 for a low energy and a wide gap. Each was built from chosen groups, with no dangling bond, by Wooten, Winer and Weaire's bond switching on our own rough springs, at a chosen 1.72 g/cm³, so its chemistry is assumed, and a deposited film has more defects. The learned potential PET-MAD-S 1.6 then relaxed each, with or without a brief anneal, and kept whichever of 60 or more local disturbances lowered it, and r²SCAN+rVV10 relaxed it to zero stress. This record uses 3 of them.", "check_against_measurements": "We found no measured energy of solution or charge level to check these against. Ten ions' bonds in silica, two silicate glasses and As₂Se₃ were a mean of 3.7% from those in X-ray absorption, and mostly too long, which missed our mark of 3%. The measured ions have compensating charges nearby, which these lack, and six are in a glass of another composition.", "known_errors": "Cells scatter by a median 0.14 eV, and in 10 trials another seed's first search moved the stablest energy by a mean of 0.15 eV (each about 6% of a typical one), and at worst by 0.65 eV. In cells four times as large, 9 energies at charge +1 moved by a mean of 0.02 eV (about 1%), 16 at +2 by 0.10 eV (2%), and 10 at higher charges by 0.25 eV (5%), and at worst by 0.53 eV. About a tenth of charged sites have a potential that is centred away from the guest, and can be further off. VASP's r²SCAN, at the same structures, differed from 21 energies of solution by a mean of 0.04 eV (1.5%). A search twice as hard found a site over 0.1 eV lower for 16 of 81 charges, and ended that much higher for 3. Real films have rarer and deeper sites, and other defects, than a few small cells do, and their density may differ.", "film_alone": {"atoms_in_a_cell": {"Si": 30, "C": 10, "O": 55, "H": 30}, "density_g_per_cm3": 1.79, "r²SCAN_permittivity_at_Γ_as_a_median_of_three_cells": {"static": 3.27, "optical": 2.07}, "gap_at_Γ_eV": {"r²SCAN": 6.36, "r²SCAN+rVV10": 6.22, "PBEsol": 5.68, "HSE06": 7.25, "DD-PBE0": 10.12}}, "definitions": "An energy of solution is that of moving one atom from its own crystal (rhombohedral Bi, relaxed in each semilocal method on a dense mesh), or from the vacuum, to the lowest site found in a cell. Any electrons go to or from the middle of that method's gap. A real contact sets another Fermi level, and each eV higher adds the charge × 1 eV, so a negative energy needn't mean that the metal dissolves. A charge is the whole cell's, and needn't be the guest's oxidation state. Its images are corrected by Kumagai and Oba's scheme. Charges from −1 to +2 were tried. A learned potential relaxed over 100 starts in a cell, in its voids and its bonds, and at each charge r²SCAN relaxed the lowest few and some others. The guest replaces no atom, so a slow reaction with the film could end lower. A charge has values only if r²SCAN leaves no loose electron, hole or spin in the film in at least half of the cells, though the film's own bonds may take up or give a pair of electrons. A level under 0 or over the gap lies in a band. Two of the film's atoms count as bonded up to 0.33 Å over their covalent radii's sum, unless both are Si, Ge, B or P and they share two or more N, O or C neighbours. A bond is listed as broken or made only if their distance also changes by over 0.5 Å, and a metal's contacts with metals, Si or Ge aren't listed.", "stablest_charge_at_mid-gap": {"r²SCAN": "0", "r²SCAN+rVV10": "0", "PBEsol": "0", "HSE06": "0", "DD-PBE0": "0"}, "its_mean_energy_of_solution_eV": {"from_its_crystal": {"r²SCAN": 2.26, "r²SCAN+rVV10": 2.2, "PBEsol": 2.63}, "from_the_free_atom": {"r²SCAN": -0.02, "r²SCAN+rVV10": -0.35, "PBEsol": -0.28, "HSE06": 0.12, "DD-PBE0": 0.28}}, "references'_moments_μB": {"the_free_atom": 3.0}, "mean_charge_levels_over_the_valence_edge_eV": {"r²SCAN": {"+2/+1": 1.12, "+1/0": 2.52, "0/−1": 5.15}, "r²SCAN+rVV10": {"+2/+1": 1.16, "+1/0": 2.56, "0/−1": 5.12}, "PBEsol": {"+2/+1": 0.9, "+1/0": 2.58, "0/−1": 4.46}, "HSE06": {"+2/+1": 1.77, "+1/0": 3.23, "0/−1": 5.87}, "DD-PBE0": {"+2/+1": 3.45, "+1/0": 4.86, "0/−1": 7.78}}, "methods_agree_on": {"the_stablest_charge": true, "the_sign_from_its_crystal": true, "the_sign_from_the_free_atom": false}, "by_charge": {"−1": {"mean_from_its_crystal_eV": {"r²SCAN": 4.23, "r²SCAN+rVV10": 4.2, "PBEsol": 4.24}, "mean_from_the_free_atom_eV": {"r²SCAN": 1.95, "r²SCAN+rVV10": 1.66, "PBEsol": 1.34, "HSE06": 2.37, "DD-PBE0": 3.0}, "r²SCAN_lowest_sites": {"cell 1": {"from_its_crystal_eV": 4.05, "charge_correction_in_that_eV": 0.54, "film's_bonds_changed": {"broken": {"Si–C": 1}}, "neighbours_Å": "C 2.33, Si 2.59", "guest's_Bader_charge_e": -0.1, "cell's_moment_μB": 0, "highest_filled_level": {"over_the_film's_valence_edge_eV": 5.65, "share_on_the_guest": 0.6}, "atoms_within_3.6_Å_of_the_guest_xyz": "C 1.18 -1.43 -1.40; Si -1.02 1.22 -2.04; H 2.09 -1.71 -0.87; H 1.45 -0.92 -2.32; H 0.59 -2.32 -1.63; H 1.18 2.81 -0.36; H 3.18 0.71 0.36; H 0.64 -1.66 2.85; H 0.43 0.01 3.35; H 0.80 -3.19 1.04; O -0.89 0.24 -3.35"}, "cell 2": {"from_its_crystal_eV": 4.26, "charge_correction_in_that_eV": 0.55, "film's_bonds_changed": {"broken": {"Si–C": 1}}, "neighbours_Å": "C 2.32, Si 2.58", "guest's_Bader_charge_e": -0.16, "cell's_moment_μB": 0, "highest_filled_level": {"over_the_film's_valence_edge_eV": 5.82, "share_on_the_guest": 0.61}, "atoms_within_3.6_Å_of_the_guest_xyz": "C 1.82 -1.44 0.13; Si 1.53 1.62 -1.30; H 1.58 -2.19 0.87; H 2.71 -0.89 0.44; H 2.00 -1.91 -0.83; H -2.21 1.29 1.43; H -0.30 -3.06 -0.82; H -3.18 1.37 -0.02; H -0.05 -2.55 -2.47; O 2.28 2.72 -0.30; O 2.85 0.85 -1.97"}, "cell 3": {"from_its_crystal_eV": 4.38, "charge_correction_in_that_eV": 0.51, "film's_bonds_changed": {"broken": {"Si–C": 1}}, "neighbours_Å": "C 2.33, Si 2.58", "guest's_Bader_charge_e": -0.05, "cell's_moment_μB": 0, "highest_filled_level": {"over_the_film's_valence_edge_eV": 5.91, "share_on_the_guest": 0.61}, "atoms_within_3.6_Å_of_the_guest_xyz": "C -2.29 0.42 -0.03; Si -0.34 -0.98 2.37; H -2.43 1.49 -0.19; H -2.73 -0.13 -0.86; H -2.76 0.11 0.90; O 3.00 -1.44 0.29; H 0.72 2.31 2.53; O -1.49 -2.21 2.32"}}}, "0": {"mean_from_its_crystal_eV": {"r²SCAN": 2.26, "r²SCAN+rVV10": 2.2, "PBEsol": 2.63}, "mean_from_the_free_atom_eV": {"r²SCAN": -0.02, "r²SCAN+rVV10": -0.35, "PBEsol": -0.28, "HSE06": 0.12, "DD-PBE0": 0.28}, "r²SCAN_lowest_sites": {"cell 1": {"from_its_crystal_eV": 2.32, "film's_bonds_changed": {"broken": {"Si–C": 1}}, "neighbours_Å": "C 2.28, Si 2.65", "guest's_Bader_charge_e": 0.4, "cell's_moment_μB": 1.0, "guest's_Hirshfeld_moment_μB": 0.83, "highest_filled_level": {"over_the_film's_valence_edge_eV": 2.54, "share_on_the_guest": 0.71}, "lowest_empty_level": {"over_the_film's_valence_edge_eV": 4.29, "share_on_the_guest": 0.65}, "atoms_within_3.6_Å_of_the_guest_xyz": "C -1.73 -1.48 0.10; Si -1.16 1.04 -2.14; H -2.61 -0.94 0.41; H -1.49 -2.24 0.85; H -1.88 -1.94 -0.87; H 1.23 2.61 -0.41; H 3.14 0.34 0.34; H 0.35 -0.17 3.36; H 0.58 -1.85 2.84; O -0.99 -0.09 -3.30; O -2.76 1.26 -1.92"}, "cell 2": {"from_its_crystal_eV": 2.26, "film's_bonds_changed": {"broken": {"Si–C": 1}}, "neighbours_Å": "C 2.28, Si 2.66", "guest's_Bader_charge_e": 0.4, "cell's_moment_μB": 1.0, "guest's_Hirshfeld_moment_μB": 0.84, "highest_filled_level": {"over_the_film's_valence_edge_eV": 2.69, "share_on_the_guest": 0.74}, "lowest_empty_level": {"over_the_film's_valence_edge_eV": 4.46, "share_on_the_guest": 0.69}, "atoms_within_3.6_Å_of_the_guest_xyz": "C -1.46 -1.71 0.39; Si -0.11 0.88 2.51; H -1.60 -2.25 -0.54; H -1.03 -2.38 1.14; H -2.41 -1.31 0.74; O 1.29 1.69 2.77; O -0.26 -0.36 3.56"}, "cell 3": {"from_its_crystal_eV": 2.19, "film's_bonds_changed": "none", "neighbours_Å": "none (the nearest is H at 3.34)", "guest's_Bader_charge_e": 0.09, "cell's_moment_μB": 3.0, "guest's_Hirshfeld_moment_μB": 2.63, "highest_filled_level": {"over_the_film's_valence_edge_eV": 2.84, "share_on_the_guest": 0.79}, "lowest_empty_level": {"over_the_film's_valence_edge_eV": 5.1, "share_on_the_guest": 0.73}, "atoms_within_3.6_Å_of_the_guest_xyz": "H -0.66 1.75 -2.77; O 3.32 -0.99 -0.67; O -2.19 1.52 2.32"}}}, "+1": {"mean_from_its_crystal_eV": {"r²SCAN": 2.92, "r²SCAN+rVV10": 2.75, "PBEsol": 2.89}, "mean_from_the_free_atom_eV": {"r²SCAN": 0.64, "r²SCAN+rVV10": 0.21, "PBEsol": -0.01, "HSE06": 0.52, "DD-PBE0": 0.47}, "r²SCAN_lowest_sites": {"cell 1": {"from_its_crystal_eV": 2.74, "charge_correction_in_that_eV": 0.44, "film's_bonds_changed": {"broken": {"Si–C": 1}}, "neighbours_Å": "C 2.25, O 2.44, Si 2.68", "guest's_Bader_charge_e": 0.96, "cell's_moment_μB": 0, "highest_filled_level": {"over_the_film's_valence_edge_eV": -0.01, "share_on_the_guest": 0.4}, "lowest_empty_level": {"over_the_film's_valence_edge_eV": 3.18, "share_on_the_guest": 0.52}, "atoms_within_3.6_Å_of_the_guest_xyz": "C 2.19 -0.03 0.52; O -0.13 -2.42 0.29; Si -0.52 -0.21 2.62; H 2.39 -0.97 1.04; H 2.39 0.80 1.19; H 2.76 0.03 -0.40; H -1.99 2.09 0.41; O -0.18 2.62 -1.46; O 0.65 3.01 0.95; O 1.62 -2.25 -1.67; Si 0.29 -3.04 -1.21; O -0.69 -1.85 2.74; O 0.83 0.22 3.40; Si -0.13 -3.08 1.85; Si 0.93 3.42 -0.59"}, "cell 2": {"from_its_crystal_eV": 3.03, "charge_correction_in_that_eV": 0.46, "film's_bonds_changed": {"broken": {"C–H": 1}}, "neighbours_Å": "H 1.82, C 2.27, O 2.37", "guest's_Bader_charge_e": 1.37, "cell's_moment_μB": 0, "highest_filled_level": {"over_the_film's_valence_edge_eV": -0.72, "share_on_the_guest": 0.28}, "lowest_empty_level": {"over_the_film's_valence_edge_eV": 2.97, "share_on_the_guest": 0.51}, "atoms_within_3.6_Å_of_the_guest_xyz": "H -0.99 -1.37 0.67; C 1.90 -1.23 0.21; O 0.94 0.35 2.14; H 2.64 -0.83 -0.48; H 1.72 -2.28 0.02; O -0.95 1.98 2.01; Si 2.20 -0.78 1.97; O 0.86 0.84 -2.98; H -0.43 -1.85 -2.64; O 0.77 2.95 -1.40; Si 0.30 1.64 3.00; H -1.74 -0.70 -3.00"}, "cell 3": {"from_its_crystal_eV": 2.99, "charge_correction_in_that_eV": 0.45, "film's_bonds_changed": {"broken": {"C–H": 1}}, "neighbours_Å": "H 1.78, C 2.25, O 2.37", "guest's_Bader_charge_e": 1.37, "cell's_moment_μB": 0, "highest_filled_level": {"over_the_film's_valence_edge_eV": -0.36, "share_on_the_guest": 0.31}, "lowest_empty_level": {"over_the_film's_valence_edge_eV": 3.55, "share_on_the_guest": 0.5}, "atoms_within_3.6_Å_of_the_guest_xyz": "H -1.43 0.58 -0.90; C 0.15 1.81 1.33; O -1.75 -0.98 1.27; H 0.69 2.52 0.71; H 0.83 1.50 2.12; O 0.92 2.27 -1.60; O 0.88 0.13 -2.98; O -0.28 -2.09 -2.37; H 1.96 -2.38 -1.10; O -0.50 -3.18 0.79; Si 1.89 1.27 -2.46; O 2.97 0.62 -1.47; O -2.65 1.49 1.63; Si -3.11 -0.03 1.54; Si -1.41 2.49 2.02; Si -1.73 -2.61 1.66; O 3.43 -0.37 0.86"}}}, "+2": {"mean_from_its_crystal_eV": {"r²SCAN": 4.98, "r²SCAN+rVV10": 4.71, "PBEsol": 4.84}, "mean_from_the_free_atom_eV": {"r²SCAN": 2.7, "r²SCAN+rVV10": 2.16, "PBEsol": 1.94, "HSE06": 2.37, "DD-PBE0": 2.09}, "r²SCAN_lowest_sites": {"cell 1": {"from_its_crystal_eV": 5.06, "charge_correction_in_that_eV": 1.8, "film's_bonds_changed": "none", "neighbours_Å": "O 2.44, O 2.46, O 2.51, O 2.55", "guest's_Bader_charge_e": 1.48, "cell's_moment_μB": 1.0, "guest's_Hirshfeld_moment_μB": 0.79, "highest_filled_level": {"over_the_film's_valence_edge_eV": -0.73, "share_on_the_guest": 0.68}, "lowest_empty_level": {"over_the_film's_valence_edge_eV": 1.11, "share_on_the_guest": 0.67}, "atoms_within_3.6_Å_of_the_guest_xyz": "O -1.63 1.64 -0.77; O 1.56 -0.52 1.83; O -1.01 1.65 1.61; O -1.07 -0.25 -2.30; O 2.36 -1.80 -0.20; H -1.13 -1.23 2.63; O 1.41 -0.29 -2.76; Si -1.65 1.32 -2.38; Si -2.27 2.22 0.66; Si 2.96 -0.90 1.02; O 1.18 2.91 1.32; Si 0.03 -0.97 -3.35; Si 0.16 2.47 2.48; Si 1.00 -0.28 3.39; O 3.51 0.46 0.39; O 1.18 3.09 -1.32"}, "cell 2": {"from_its_crystal_eV": 4.91, "charge_correction_in_that_eV": 1.79, "film's_bonds_changed": "none", "neighbours_Å": "O 2.40, O 2.47, O 2.51, O 2.56, O 2.63", "guest's_Bader_charge_e": 1.5, "cell's_moment_μB": 1.0, "guest's_Hirshfeld_moment_μB": 0.77, "highest_filled_level": {"over_the_film's_valence_edge_eV": -0.45, "share_on_the_guest": 0.67}, "lowest_empty_level": {"over_the_film's_valence_edge_eV": 1.33, "share_on_the_guest": 0.67}, "atoms_within_3.6_Å_of_the_guest_xyz": "O 2.32 0.24 -0.56; O -2.15 -0.06 1.22; O -1.99 -1.08 -1.09; O -0.11 0.33 2.54; O 1.13 -1.72 -1.64; Si -2.82 -1.27 0.33; Si 2.64 -1.29 -1.16; O 1.60 2.71 -0.37; Si -1.76 0.44 2.77; Si 2.89 1.82 -0.74; O -0.38 -3.47 -0.36"}, "cell 3": {"from_its_crystal_eV": 4.98, "charge_correction_in_that_eV": 1.81, "film's_bonds_changed": "none", "neighbours_Å": "O 2.43, O 2.46, O 2.47, O 2.57", "guest's_Bader_charge_e": 1.5, "cell's_moment_μB": 1.0, "guest's_Hirshfeld_moment_μB": 0.75, "highest_filled_level": {"over_the_film's_valence_edge_eV": -0.55, "share_on_the_guest": 0.63}, "lowest_empty_level": {"over_the_film's_valence_edge_eV": 1.22, "share_on_the_guest": 0.63}, "atoms_within_3.6_Å_of_the_guest_xyz": "O 0.98 -1.35 1.77; O 0.28 -2.42 -0.36; O -0.73 2.33 0.35; O -0.24 -1.00 -2.36; O -0.17 0.62 2.82; O 1.55 2.43 -0.86; H -3.18 0.09 -0.03; Si 1.13 -2.86 1.01; Si 0.11 -2.61 -2.01; Si 0.23 -0.91 3.18; H -2.81 1.21 -1.37; H 2.78 -0.31 -1.88; Si -2.38 2.32 0.77; Si 0.51 3.38 -0.04; C -3.21 1.13 -0.35; H 3.50 0.12 -0.31; O 0.18 1.44 -3.22"}}}}, "run_times": ["the guest's starting places, by geometry alone, 3 runs: 12 s each on 4 vCPUs (AMD EPYC 9755).", "relaxations with a learned potential, and not DFT, 24 runs (126 atoms): 3 to 30 s each on one shared H100.", "relaxations at each charge, in r²SCAN at the searches' cutoff, in our DFT code, 3 runs (126 atoms): 146 to 268 s each on one H100.", "single points in r²SCAN, then r²SCAN+rVV10, then PBEsol, with the search for lower states, in our DFT code, 15 runs (125 to 126 atoms): 50 to 456 s each on 8 vCPUs (AMD EPYC, AMD EPYC 9755, Intel Xeon).", "single points in HSE06, then DD-PBE0, with the search for lower states, in our DFT code, 3 runs (125 atoms): 14 to 23 s each on one H200.", "single points in HSE06, then DD-PBE0, with the search for lower states, in our DFT code, 12 runs (126 atoms): 23 to 51 s each on one H100.", "relaxations of the film with the guest taken out, in r²SCAN at the searches' cutoff, in our DFT code, 3 runs (125 atoms): 331 to 487 s each on 4 vCPUs (AMD EPYC 9755).", "relaxations at each charge, in r²SCAN at the searches' cutoff, in our DFT code (126 atoms): 674 s on 4 vCPUs (AMD EPYC 9755).", "the free atom in r²SCAN, in our DFT code (1 atoms): 50 s on 8 vCPUs (AMD EPYC).", "the free atom in r²SCAN+rVV10, in our DFT code (1 atoms): 84 s on 8 vCPUs (AMD EPYC).", "the free atom in PBEsol, in our DFT code (1 atoms): 26 s on 8 vCPUs (AMD EPYC).", "the free atom in HSE06, in our DFT code (1 atoms): 40 s on 8 vCPUs (AMD EPYC).", "the free atom in DD-PBE0, in our DFT code (1 atoms): 25 s on 8 vCPUs (AMD EPYC).", "the guest's own crystal, relaxed in r²SCAN, in our DFT code (2 atoms): 26 s on 8 vCPUs (AMD EPYC).", "the guest's own crystal, relaxed in r²SCAN+rVV10, in our DFT code (2 atoms): 35 s on 8 vCPUs (AMD EPYC).", "the guest's own crystal, relaxed in PBEsol, in our DFT code (2 atoms): 16 s on 8 vCPUs (AMD EPYC)."]}